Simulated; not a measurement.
{"material": "amorphous Sn₆₀Ga₂₁Al₁₉ oxide", "nominal_atomic_percent": {"Al": 6.79, "Ga": 7.5, "O": 64.29, "Sn": 21.43}, "how_its_cells_were_made": "The learned potential PET-MAD-S 1.6 cooled 6 melts of about 98 atoms (starting temperature 3100 to 3700 K) at 69 to 82 K/ps, with its pressure corrected to DFT's, to 45% of their starting temperature, and then to 300 K in a few ps. VASP, in r²SCAN+rVV10 without spin, then relaxed each glass's atoms and volume at 0 K. Springs kept the hot anions from pairing. So fast a quench leaves more disorder than a real glass has, and the composition may really crystallise or unmix.", "cell": "Number 3 of 6. One cell's values scatter about the glass's.", "atoms_in_the_cell": {"Al": 7, "Ga": 7, "O": 63, "Sn": 21}, "structure": {"method": "A learned potential's quench, last relaxed in r²SCAN+rVV10 by our DFT code.", "cubic_cell_side_angstrom": 10.464, "positions_angstrom": {"Al": [[9.13, 10.32, 2.48], [3.37, 0.26, 4.66], [2.28, 3.92, 0.76], [2.04, 7.43, 9.48], [8.28, 8.57, 5.79], [8.34, 6.95, 0.04], [6.5, 9.0, 1.26]], "Ga": [[10.38, 2.53, 1.33], [8.23, 3.86, 6.62], [6.43, 0.62, 5.93], [4.94, 3.8, 9.69], [1.28, 10.01, 7.28], [0.24, 4.93, 5.32], [8.17, 3.91, 10.44]], "O": [[8.7, 0.29, 9.11], [4.23, 6.54, 3.46], [9.57, 5.46, 3.93], [3.36, 9.19, 3.47], [2.79, 6.76, 0.61], [6.21, 0.16, 0.34], [4.27, 2.11, 10.46], [6.68, 2.99, 9.84], [0.68, 4.54, 1.15], [3.98, 7.78, 5.77], [5.41, 5.1, 0.83], [3.15, 10.42, 0.78], [3.21, 3.87, 2.21], [1.68, 5.1, 3.86], [8.09, 5.5, 9.49], [9.66, 2.95, 9.99], [8.64, 3.41, 1.76], [9.01, 6.48, 1.62], [9.13, 8.09, 4.21], [5.88, 10.05, 2.75], [4.17, 4.21, 4.52], [1.53, 2.54, 8.48], [8.32, 1.14, 3.37], [6.31, 2.33, 5.25], [3.68, 5.21, 6.77], [4.93, 10.06, 5.42], [3.36, 1.92, 5.56], [1.53, 3.82, 6.0], [8.85, 3.13, 5.01], [6.81, 7.68, 5.04], [8.05, 10.34, 5.69], [10.43, 10.21, 3.72], [1.99, 9.84, 5.52], [6.6, 4.7, 6.62], [5.81, 0.52, 7.68], [6.53, 7.59, 2.5], [0.18, 1.08, 6.62], [10.03, 0.67, 1.21], [6.84, 4.9, 3.56], [4.7, 8.4, 1.16], [0.56, 2.44, 3.53], [3.07, 0.0, 7.99], [8.44, 9.18, 1.33], [1.35, 8.32, 8.08], [3.12, 4.46, 9.81], [8.39, 7.15, 6.96], [3.73, 7.86, 8.96], [8.22, 2.37, 7.67], [3.38, 1.3, 3.18], [10.07, 8.86, 6.42], [1.24, 5.92, 8.65], [6.76, 7.7, 10.36], [1.09, 6.75, 5.72], [1.23, 7.7, 2.91], [4.28, 3.04, 8.04], [1.15, 8.55, 0.3], [6.18, 8.27, 7.64], [9.71, 4.96, 6.92], [5.33, 5.58, 8.89], [0.74, 0.27, 9.1], [5.77, 2.72, 2.41], [1.66, 2.28, 0.68], [9.45, 7.83, 9.43]], "Sn": [[0.64, 8.55, 4.67], [10.03, 1.84, 8.4], [7.92, 6.65, 3.49], [2.45, 3.0, 4.01], [2.73, 8.61, 1.63], [4.96, 4.72, 2.7], [0.37, 5.95, 2.42], [3.08, 6.12, 5.11], [4.85, 3.37, 6.21], [2.32, 4.27, 7.92], [7.49, 2.96, 3.4], [6.89, 1.11, 9.19], [2.61, 1.16, 9.69], [9.93, 9.61, 10.29], [5.21, 8.39, 3.95], [4.83, 6.85, 10.39], [4.76, 1.01, 1.7], [4.39, 9.02, 7.39], [9.8, 1.31, 4.85], [6.75, 6.38, 7.79], [10.31, 7.03, 7.61]]}}, "density": {"method": "The volume that VASP's r²SCAN+rVV10 gave after the learned potential's quench.", "known_error": "It was 4% from the measured density (root mean square) in 45 oxide glasses and dense films.", "g_per_cm3": 6.05}, "thermal_conductivity": {"method": "Calculated by the harmonic theory of Allen and Feldman, in r²SCAN+rVV10 without spin, by our plane-wave PAW DFT code. That relaxed the cell's atoms again at its volume, to 0.003 eV/Å, and found its force constants by perturbation theory, at 500 eV and Γ. They were interpolated to 4×4×4 wavevectors, with the long-ranged forces of the Born charges. A mode's diffusivity sums its couplings to the others by the heat flux, and we gave that sum's delta function a Gaussian's standard deviation of 1.2 meV, which is four spacings of the lower half of the modes. The modes have Bose–Einstein statistics, and the structure is frozen at every temperature. Anharmonicity, the long free paths of sound waves, any electrons' heat and a film's interfaces are left out.", "known_error": "It usually reads low, and it failed its check on films. For about 55 bulk oxide glasses at room temperature, it gave a median 0.8 of the measured value, and 0.65 to 1.1 for eight in ten. About a quarter of those were measured as diffusivities, which we multiplied by our own heat capacities. For 19 oxide and nitride films the median was 0.8 too, but that range was 0.5 to 1.6, and it predicted the changes between one laboratory's films no better than assuming none. In–Zn and In–Ga–Zn oxides read 0.45 to 0.75, and no oxide of Hf or Zr could be checked. Other temperatures are nearly unchecked, and the cold values can be much lower still, as Si₃N₄'s was at 100 K.", "at_300_k_w_per_m_k": 0.899, "along_x_y_and_z_at_300_k_w_per_m_k": [0.888, 0.927, 0.883], "by_temperature_w_per_m_k": {"100 K": 0.446, "150 K": 0.621, "200 K": 0.746, "250 K": 0.835, "300 K": 0.899, "400 K": 0.979, "500 K": 1.02, "600 K": 1.05}}, "dielectric_response": {"method": "Perturbation theory in r²SCAN+rVV10 by our DFT code, on a shifted 2×2×2 mesh, with the ions' part from the harmonic modes at Γ. One soft mode can dominate that part in a cell.", "known_error": "These weren't themselves checked against measurements. In 356 oxide cells both constants were a median 2% above those of a method in VASP, whose static constant erred by about 25% against measured oxides. That one was 1.6 to 1.8 times too high for five of nine films with much La or Zr, and only 0.4 to 0.6 of the four highest measured constants, those of Nb₂O₅, SrTa₂O₆, LaLuO₃ and a bismuth borate.", "electronic_dielectric_constant": 4.06, "static_dielectric_constant": 13.5, "mean_born_charges_e": {"Al": 2.94, "Ga": 3.12, "O": -2.06, "Sn": 4.16}}, "run_times": ["r²SCAN+rVV10 relaxation, perturbation theory with a field and Allen–Feldman sums in our DFT code (98 atoms): 816 s on 16 vCPUs (AMD EPYC)."]}